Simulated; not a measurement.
{"formula": "MgZr5Zn3", "space_group": "P6_3/mcm", "property": "electric field gradients and quadrupole couplings", "method": {"name": "r²SCAN", "program": "dft", "known_error": "In our tests on 74 crystals, none a known magnet or with a U, 83 quadrupole couplings lay typically 10% from the measured ones, but small ones can be far off, and in four salts with nearly degenerate d orbitals Fe's Mössbauer splittings were mostly 1.6 to 3 times too large."}, "notes": ["The gradients are for atoms at rest. Vzz is the tensor's principal value of largest size. A coupling is the size of eQVzz/h, for the isotope's tabulated quadrupole moment Q (Stone, IAEA, INDC(NDS)-0833, 2021). A site's number counts its element's sites in the structure's order.", "The gradients are those of the magnetic state, whose order, uneven filling of the orbitals or slight distortion can give a site a gradient or an asymmetry that the structure's symmetry forbids. Where it makes a site's atoms differ, the largest is given. An NQR line leaves out the hyperfine field of that order, which would split it.", "The remaining notes are on the crystal's structure and ground state.", "r²SCAN can give a metal moments that are too large, or that the real one lacks, and can choose the wrong order."], "caution": "Some of these results are doubtful; see the notes after them.", "values": {"sites": {"Mg": {"Vzz_1e21_V_per_m2": 0.01}, "Zr1": {"Vzz_1e21_V_per_m2": 0.95, "asymmetry": 0.0, "isotope": "91Zr", "quadrupole_coupling_size_MHz": 4.05, "highest_NQR_line_MHz": 1.22}, "Zr2": {"Vzz_1e21_V_per_m2": 2.66, "asymmetry": 0.5, "isotope": "91Zr", "quadrupole_coupling_size_MHz": 11.3, "highest_NQR_line_MHz": 3.25}, "Zn": {"Vzz_1e21_V_per_m2": 1.51, "asymmetry": 0.0, "Vzz_axis": "at right angles to c (towards a neighbouring Zr)", "isotope": "67Zn", "quadrupole_coupling_size_MHz": 4.46, "highest_NQR_line_MHz": 1.34}}}, "structure": {"cell": {"a": 8.339, "c": 5.903}, "sites": [["Mg", "2b", 0, 0, 0], ["Zr", "4d", "1/3", "2/3", 0], ["Zr", "6g", 0.3297, 0, 0.25], ["Zn", "6g", 0.6613, 0, 0.25]], "relaxed_in": "r²SCAN", "starting_structure": "a calculated one from the Alexandria database"}, "ground_state": {"method": "r²SCAN", "program": "dft", "energy_above_hull_meV_per_atom": 25, "magnetic_order": "antiferromagnetic"}, "notes_on_the_results": {"notes": ["Among the atoms of Zn, Vzz lies along 3 different directions.", "At Mg, Zr1 and Zr2, a coarser mesh of k-points may change the gradient by up to a quarter, or by 0.04 × 10²¹ V/m² where it is small.", "At Mg the asymmetry comes out as 0.00, and 25Mg's coupling and highest NQR line as 0.04 and 0.012 MHz. Only Vzz is given as a value, and it shows only that the gradient is near zero, since in a metal so small a one may be mostly the k-mesh's noise."]}, "run_times": {"this_property": ["r²SCAN single point with electric field gradients, 2 runs (18 atoms, spin-polarised): 84 s (324 k-points) and 2.6 min (704 k-points) on 16 vCPUs (Intel Xeon)."]}}